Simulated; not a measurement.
{"formula": "TlBaO2Br", "space_group": "Cmcm", "property": "electric field gradients and quadrupole couplings", "method": {"name": "r²SCAN", "program": "dft", "known_error": "In our tests on 74 crystals, 83 quadrupole couplings of various elements lay typically 10% from the measured ones, and within 25% four times in five, though small ones can be far off."}, "notes": ["The gradients are for atoms at rest. Vzz is the tensor's principal value of largest size. A coupling is the size of eQVzz/h, for the isotope's tabulated quadrupole moment Q (Stone, IAEA, INDC(NDS)-0833, 2021).", "Spin–orbit coupling is left out, which can move the gradients at and beside Tl. In our tests it moved some heavy elements' by next to nothing, and Bi's in Bi₂Se₃ by over half.", "We haven't compared a gradient at Tl with measurement, so the known error doesn't cover it.", "The remaining notes are on the crystal's structure and ground state.", "The gap in r²SCAN is typically 20 to 30% too narrow, by our tests."], "structure": {"cell": {"a": 4.457, "b": 12.402, "c": 8.019}, "sites": [["Tl", "4a", 0, 0, 0], ["Ba", "4c", 0, 0.279, 0.25], ["Br", "4c", 0, 0.5591, 0.25], ["O", "8f", 0, 0.1561, 0.5507]], "relaxed_in": "r²SCAN", "starting_structure": "a calculated one from the Alexandria database"}, "values": {"sites": {"Tl": {"Vzz_1e21_V_per_m2": -83.7, "asymmetry": 0.03}, "Ba": {"Vzz_1e21_V_per_m2": 12.7, "asymmetry": 0.25, "isotope": "137Ba", "quadrupole_coupling_size_MHz": 72.4, "highest_NQR_line_MHz": 36.6}, "Br": {"Vzz_1e21_V_per_m2": 6.12, "asymmetry": 0.42, "Vzz_axis": "along a", "isotope": "79Br", "quadrupole_coupling_size_MHz": 45.7, "highest_NQR_line_MHz": 23.5}, "O": {"Vzz_1e21_V_per_m2": 17.0, "asymmetry": 0.0, "isotope": "17O", "quadrupole_coupling_size_MHz": 10.5, "highest_NQR_line_MHz": 3.16}}}, "ground_state": {"method": "r²SCAN", "program": "dft", "energy_above_hull_meV_per_atom": 80, "magnetic_order": "none"}, "notes_on_the_results": {"notes": ["By Löwdin's projections, Br's p orbital along the axis of Vzz holds 1.73 electrons, and the two across it 1.79 each on average. These counts move charge from anions to cations, so they compare only between sites with like neighbours, and to about 0.03 electron. In our tests an imbalance of under 0.2 electron followed the gradient poorly.", "The remaining notes are on the crystal's structure and ground state.", "The crystal lies 80 meV per atom above another structure of this formula, one from our own calculations in space group C2/m."]}, "run_times": {"this_property": ["r²SCAN single point with electric field gradients (10 atoms, 162 k-points): 17 s on 4 vCPUs (Intel Xeon).", "r²SCAN single point (10 atoms, 162 k-points): 19 s on 4 vCPUs (Intel Xeon).", "Together these used 2.4 vCPU-minutes."]}}